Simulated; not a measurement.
{"formula": "TiO2", "space_group": "I4_1/amd", "property": "relaxed structure and ground state", "method": {"name": "SCAN", "program": "VASP 6.6.1", "in_general": "The crystal is relaxed with density functional theory in VASP, a plane-wave PAW code, using SCAN, a meta-GGA functional, with spin. DFT starts from a learned potential's guess (PET-MAD or PET-OMat) where that lies near the starting structure, and from the starting structure too where the guess goes far. A few collinear magnetic orders are tried wherever a moment survives, and the relaxation keeps the starting symmetry unless such an order lowers it. All this is at 0 K, for perfectly ordered crystals, without zero-point energy, spin–orbit coupling, a Hubbard U or long-range dispersion forces. VASP gives the energies, forces and stresses, and our own optimiser moves the atoms and the cell, with the stress corrected for the finite cutoff."}, "structure": {"origin_choice": 2, "cell": {"a": 3.776, "c": 9.536}, "sites": [["Ti", "4a", 0, 0.75, 0.125], ["O", "8e", 0, 0.25, 0.0828]], "relaxed_in": "SCAN", "starting_structure": "a measured one from the Crystallography Open Database", "before_relaxation": {"space_group": "I4_1/amd", "origin_choice": 2, "cell": {"a": 3.785, "c": 9.52}, "sites": [["Ti", "4a", 0, 0.75, 0.125], ["O", "8e", 0, 0.25, 0.0852]]}}, "values": {"volume_Å3_per_atom": 11.33, "density_g_per_cm3": 3.9, "formation_energy_eV_per_atom": -3.378, "band_gap_eV": 2.51, "least_direct_gap_eV": 2.87, "magnetic_order": "none"}, "measured": ["Measured at 298 K: a = 3.785 Å and c = 9.520 Å (Rezaee et al., CrystEngComm, 2011; COD 7206075). The relaxed volume is 0.3% smaller. In the measured cell, the relaxed fractional coordinates put every atom within 0.03 Å of its measured place."], "notes_on_the_results": {"notes": ["Relaxed TiO₂: space group I4_1/amd, 6 atoms in the primitive cell, 11.33 Å³ per atom, 3.90 g/cm³", "Neighbours: Ti has 6 O (4 at 1.93 and 2 at 1.98 Å) [TiO₆ octahedron, angles 78 to 102°]. O has 3 Ti (2 at 1.93 and 1 at 1.98 Å). The shortest Ti–Ti distance is 3.04 Å.", "Formation energy: −3.378 eV per atom, from ω-Ti (space group P6/mmm, ferrimagnetic in SCAN, unlike the real metal; SCAN puts this form 27 meV per atom lower than hcp Ti) and O₂ molecules.", "Magnetism: no moments survive from a start with parallel spins.", "Band gap (SCAN): 2.51 eV, indirect, from a point near k = (0.44, 0.44, 0) to Γ. The least direct gap is 2.87 eV, at a point near k = (0, 0, 0.56). Here k is in the reciprocal axes of the conventional cell."]}, "run_times": {"this_calculation": ["VASP, SCAN single point, 2 runs (6 atoms): 49 s (288 k-points) and 62 s (75 k-points, spin-polarised, light settings) on 4 vCPUs (AMD EPYC).", "The learned potential PET-OMat, finite-difference Hessian to precondition DFT's relaxation (6 atoms): 10 s on 4 vCPUs (Intel Xeon).", "VASP, SCAN relaxation (6 atoms, 75 k-points, 4 steps): 94 s on 4 vCPUs (AMD EPYC).", "VASP, SCAN single point with band energies (6 atoms, 147 k-points, bands at 115 k-points): 2.0 min on 4 vCPUs (AMD EPYC).", "Together these used 22 vCPU-minutes."]}}